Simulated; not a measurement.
{"subject": "Diffusion of one Ru adatom on Mo(110) under 3% of biaxial compression", "series": ["Adatoms on Mo(110) under 3% of biaxial compression, in which the adatom changes", "Ru adatoms on Mo(110), under strain, in which the biaxial strain changes"], "substrate": "The cell has Mo₆₄ and one adatom, in 10.56 × 10.56 Å at 109°, and is 22.2 Å high. It was cut from the bcc crystal (a = 3.143 Å in r²SCAN+rVV10), with close-packed rows along x, and its lowest 32 atoms are held. The clean slab was relaxed in each semilocal method, also from one random shake, which found nothing lower by over 0.02 eV. No other reconstruction was tried, whatever the real face does.", "method": {"r²SCAN+rVV10": "Plane-wave PAW in the DFT code, with a cutoff of 450 eV (the middle of a smooth one), 3 × 3 k-points centred on Γ, Gaussian smearing of 0.15 eV extrapolated to zero, and a dipole correction. Sites and saddles were run without spin, unless a test of each found a lower magnetic state. Each site and saddle is converged to 0.03 eV/Å on DFT's own forces, and each saddle's DFT curvature along its path is negative or nearly zero, unless a doubt says otherwise. Forces had an SCF tolerance of 1e-6 eV an atom, which is looser than the default. Each energy had the default, and the program's search for lower electronic states.", "PBEsol": "Converged in the same way at its own lattice constant (-0.4%), with a cutoff of 420 eV. Its points began at r²SCAN+rVV10's, and it had no search of its own for other sites or paths.", "RPBE": "Converged in the same way at its own lattice constant (+1.0%), with a cutoff of 420 eV. Its points began at r²SCAN+rVV10's, and it had no search of its own for other sites or paths.", "search": "The learned potential PET-MAD-S v1.6.0 and then PET-OMAD-S v1.0.0, corrected to this case's 10 r²SCAN+rVV10 points, proposed the structures. From 6 unlike places it found 1 site and traced 2 paths between sites, and 2 exchanges with one surface atom, of which DFT followed the lowest if it came within about 0.6 eV of the hops. Every energy here is DFT's, but which sites a saddle joins, and the stability of each point in other directions, rest on that corrected potential. An exchange that DFT didn't follow can still end far below the adatom's lowest site.", "left_out": "The energies have no zero-point or thermal part, and no spin–orbit coupling. The cell is neutral, and the surface has no defects but those named."}, "known_errors": ["No measurement on a strained, capped, alloyed or partly covered metal was compared. Against 87 measured barriers on flat faces, mostly of metals, r²SCAN+rVV10's median error is 26% (0.08 eV), more often too high than too low, which misses our mark of 20%. Between cases that share an adatom or a substrate and differ by over 0.1 eV, it has the right order in 169 of 186 pairs, with a mean error of 47% of the mean difference. The measurements have errors too, and those of different laboratories sometimes differ severalfold. On the 67 that all three have, the median errors are 25% in r²SCAN+rVV10, 26% in PBEsol and 19% in RPBE.", "Against 26 measured adsorption energies of metal atoms, nearly all on metals, r²SCAN+rVV10's median error is 26% (0.53 eV; always guessing the measured median gives 15%), and it binds too strongly in 21. That misses our mark of 10%.", "A harder search from other starts, begun on another potential, was made for 24 random cases of this sort. It changed none of 31 barriers by over 0.03 eV, and 2 more had a value in only one of the searches. Rearranged structures are only met by chance, and it met one over 0.1 eV below the usual search's lowest in 1 of those cases. In one its lowest site was 1.6 eV (20%) higher.", "In 15 random cases on flat metals, two more layers with a finer k-mesh and more vacuum changed barriers by a mean of 0.01 eV (2% of their mean size) and at most 0.03 eV, and adsorption energies by a mean of 0.04 eV (1% or less of their mean size) and at most 0.14 eV. In 1 case the larger cell gave no barrier. In one more the two cells' lowest sites were unlike structures, 2.8 eV apart.", "In 11 random cases on flat metals, a wider cell changed barriers by a mean of 0.01 eV (3% of their mean size) and at most 0.07 eV, and adsorption energies by a mean of 0.04 eV (1% of their mean size) and at most 0.11 eV. In one more the two cells' lowest sites were unlike structures, 1.1 eV apart."], "meanings": "An adsorption energy is from the clean slab and the free atom, and is negative where the atom binds. A barrier for hopping is the highest saddle on the lowest route that was found from the adatom's lowest site to a copy of it, less that site's energy. A structure counts as rearranged, and not as a site, if an atom of the slab has left its place, or if the adatom lies over 2 Å below where it would touch the slab from above (by covalent radii).", "energies_eV": {"barrier for hopping, in the easiest direction": {"r²SCAN+rVV10": 0.759, "PBEsol": 0.781, "RPBE": 0.716}, "adsorption energy": {"r²SCAN+rVV10": -6.168, "PBEsol": -7.175, "RPBE": -5.741}}, "agreement_between_methods": ["The barrier for hopping spans 0.065 eV among these 3 methods, or 9% of their mean size.", "The adsorption energy spans 1.434 eV among these 3 methods, or 23% of their mean size.", "They agree on the sign of each energy that more than one of them gives."], "rates_per_second": {"about": "At 25, 100, 250 and 400 °C, for crossing one copy of that saddle from the site that its barrier counts from, by transition-state theory with no tunnelling or recrossing. Every method takes r²SCAN+rVV10's prefactors, which treat the adatom alone, on a held slab, as a quantum harmonic oscillator. The prefactors haven't been checked against measurements, and an error of 0.1 eV in a barrier changes a rate 49-fold at 25 °C and 5.6-fold at 400 °C.", "hopping, in the easiest direction": {"prefactor": "2.3e12, 2.3e12, 2.3e12, 2.3e12 (from vibrations of 2.1, 3.5 and 7.1 THz at the site, and 3.5 and 6.6 THz across the saddle)", "r²SCAN+rVV10": "3.4e-1, 1.3e2, 1.1e5, 4.7e6", "PBEsol": "1.5e-1, 6.5e1, 6.9e4, 3.3e6", "RPBE": "1.8e0, 4.9e2, 2.9e5, 1.0e7", "fastest_over_slowest": "13, 7.5, 4.2, 3.1"}}, "routes_in_r²SCAN+rVV10": {"barrier for hopping, in the easiest direction": "Routes of this height span the whole plane. On the corrected potential one of them has 1 move, of 2.6 Å, and advances by (2.6, 0.0) Å."}, "sites_and_saddles_in_r²SCAN+rVV10": {"lowest site": {"place": "a long bridge (the lattice's own site)", "nearest_neighbours_A": "2 Mo at 2.36, 2 Mo at 2.78", "height_over_the_clean_slab's_outermost_atom_A": 1.84, "most_displaced_atom_of_the_slab": "Mo, by 0.07 Å", "adatom's_Bader_charge_e": -0.58, "adatom's_Hirshfeld_moment_muB": 0.0, "change_in_the_work_function_eV": -0.35, "atoms_around_the_adatom_A": "Ru 0.00 0.00 0.00; Mo 0.90 1.27 -1.78; Mo -0.90 -1.28 -1.78; Mo 1.76 -1.24 -1.76; Mo -1.76 1.24 -1.76; Mo 0.00 0.00 -4.02; Mo 0.00 3.74 -1.83; Mo 3.53 1.25 -1.83; Mo 0.00 -3.74 -1.83; Mo -3.53 -1.25 -1.83"}, "saddle of the hop": {"energy_over_the_lowest_site_eV": 0.759, "place": "a short bridge", "nearest_neighbours_A": "2 Mo at 2.32", "height_over_the_clean_slab's_outermost_atom_A": 1.84, "most_displaced_atom_of_the_slab": "Mo, by 0.10 Å", "adatom's_Bader_charge_e": -0.53, "adatom's_Hirshfeld_moment_muB": 0.32, "cell's_moment_muB": 0.37, "change_in_the_work_function_eV": -0.3, "adatom's_rough_share_of_the_motion_along_the_path": 0.94, "atoms_around_the_adatom_A": "Ru 0.00 0.00 0.00; Mo 0.46 -1.34 -1.84; Mo -0.46 1.34 -1.84; Mo 2.18 1.22 -1.77; Mo -2.18 -1.22 -1.77; Mo 3.09 -1.27 -1.80; Mo -3.09 1.27 -1.80"}}, "clean_surface": {"work_function_eV": {"r²SCAN+rVV10": 4.89, "PBEsol": 4.84, "RPBE": 4.56}, "top_layer's_d_band_centre_from_the_Fermi_level_eV": {"r²SCAN+rVV10": {"Mo": -0.26}}}, "free_atom": {"moment_muB": {"r²SCAN+rVV10": 4.0, "PBEsol": 4.0, "RPBE": 4.0}}, "run_times": ["r²SCAN+rVV10 relaxation of a bulk metal in the DFT code (1 atoms): 9 s on 8 vCPUs (AMD EPYC).", "r²SCAN+rVV10 relaxation of a clean slab (64 atoms): 352 s on 16 vCPUs (AMD EPYC).", "search for sites and paths on the learned potential PET-MAD-S v1.6.0 (65 atoms): 162 s on 8 vCPUs (Intel Xeon).", "r²SCAN+rVV10 single points that steer the search in the DFT code, 2 runs (65 atoms): 211 to 343 s each on 16 vCPUs (AMD EPYC).", "search for sites and paths on the learned potential PET-OMAD-S v1.0.0, corrected to the DFT points so far, 2 runs (65 atoms): 109 to 155 s each on 8 vCPUs (AMD EPYC).", "r²SCAN+rVV10 points that settle a minimum, and its search for lower states, in the DFT code (65 atoms): 644 s on 16 vCPUs (Intel Xeon).", "r²SCAN+rVV10 points that settle a saddle, and its search for lower states, in the DFT code (65 atoms): 1,667 s on 16 vCPUs (AMD EPYC 9755).", "r²SCAN+rVV10 single point of a clean slab, with the search for lower states, in the DFT code (64 atoms): 392 s on 16 vCPUs (AMD EPYC).", "r²SCAN+rVV10 states of a free atom in the DFT code (1 atoms): 40 s on 8 vCPUs (AMD EPYC).", "r²SCAN+rVV10 single points for the adatom's vibrations in the DFT code, 2 runs (65 atoms): 391 to 1,615 s each on 16 vCPUs (Intel Xeon).", "PBEsol relaxation of a bulk metal in the DFT code (1 atoms): 7 s on 8 vCPUs (AMD EPYC).", "PBEsol relaxation of a clean slab, 2 runs (64 atoms): 20 to 343 s each on 16 vCPUs (AMD EPYC).", "PBEsol single point of a clean slab, with the search for lower states, in the DFT code (64 atoms): 270 s on 16 vCPUs (AMD EPYC).", "PBEsol states of a free atom in the DFT code (1 atoms): 14 s on 8 vCPUs (AMD EPYC).", "PBEsol points that settle a minimum, and its search for lower states, in the DFT code (65 atoms): 350 s on 16 vCPUs (Intel Xeon).", "PBEsol points that settle a saddle, and its search for lower states, in the DFT code (65 atoms): 587 s on 16 vCPUs (Intel Xeon).", "RPBE relaxation of a bulk metal in the DFT code (1 atoms): 7 s on 8 vCPUs (AMD EPYC).", "RPBE relaxation of a clean slab, 2 runs (64 atoms): 24 to 250 s each on 16 vCPUs (AMD EPYC).", "RPBE single point of a clean slab, with the search for lower states, in the DFT code (64 atoms): 292 s on 16 vCPUs (AMD EPYC).", "RPBE states of a free atom in the DFT code (1 atoms): 16 s on 8 vCPUs (AMD EPYC).", "RPBE points that settle a minimum, and its search for lower states, in the DFT code (65 atoms): 293 s on 16 vCPUs (Intel Xeon).", "RPBE points that settle a saddle, and its search for lower states, in the DFT code (65 atoms): 339 s on 16 vCPUs (AMD EPYC)."]}